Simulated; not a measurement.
{"formula": "ZnCo3O7", "space_group": "R-3", "property": "refractive index and optical absorption", "method": {"name": "r²SCAN+U by independent particles, moved to HSE06's gap, without excitons, local fields, phonons or spin–orbit coupling", "program": "dft", "known_error": "We have no test on magnets, and in our tests on 54 other crystals with direct gaps over 1.2 eV, it missed the refractive index measured below the gap by 3% on average."}, "notes": ["In a magnet one shift for all transitions is crude, and those within an ion's own shell, which colour many such crystals, are missing. Its magnetic order, with its orbitals, has less symmetry than the given structure, and so adds to any difference between polarisations. Domains, or warmth, would average that part out.", "The onsets share the error of HSE06's gap. In our tests on 44 magnetic insulators of 3d metals, HSE06 missed the measured gap, mostly an edge of absorption, by 0.7 eV on average, and was usually too wide.", "Coordinates of k are in the reciprocal axes of the conventional cell.", "The remaining notes are on the crystal's structure and ground state.", "In our tests on oxides, the gap in r²SCAN with a U missed measured ones by 0.5 eV on average, and was about as often too wide as too narrow.", "r²SCAN+U can choose the wrong magnetic order, or give one to a crystal that really has none."], "caution": "Some of these results are doubtful; see the notes after them.", "values": {"refractive_index_at_long_wavelengths": 2.74, "electronic_permittivity": 7.52, "refractive_index_at_589_nm": 3.15, "refractive_index_at_589_nm_by_polarisation": {"across c": 3.37, "along c": 2.67}, "birefringence_at_long_wavelengths": 0.491, "birefringence_at_589_nm": 0.73, "abbe_number": null, "onset_of_direct_absorption_at_1_per_μm_eV": 2.36, "onset_above_band_gap_eV": 0.04, "onset_of_direct_absorption_at_10_per_μm_eV": 2.47, "direct_absorption_at_589_nm_per_μm": 0, "efficiency_of_an_ideal_solar_cell_0.5_μm_thick_by_direct_absorption_percent": 15.0}, "structure": {"cell": {"a": 7.416, "c": 14.065}, "sites": [["Zn", "6c", 0, 0, 0.1285], ["Co", "18f", 0.0469, 0.242, 0.664], ["O", "6c", 0, 0, 0.2673], ["O", "18f", 0.0493, 0.2398, 0.4009], ["O", "18f", 0.0554, 0.2615, 0.9288]], "relaxed_in": "r²SCAN+U (U = 2.3 eV on Co)", "starting_structure": "a guess, made by putting other elements into another crystal's structure, and relaxing or resizing it with learned potentials"}, "ground_state": {"method": "r²SCAN+U", "program": "dft", "energy_above_hull_meV_per_atom": 168, "magnetic_order": "antiferromagnetic"}, "notes_on_the_results": {"notes": ["Every transition is moved up by 0.98 eV, which makes the least direct gap 2.33 eV, as in HSE06. That is also its band gap, to within 0.02 eV.", "The transition across r²SCAN+U's least direct gap, at the zone-boundary point k = (0.5, 0, 0.5), is weak: its Kane energy 2|p|²/m is 0.06 eV, as a mean over polarisations (0.09 across c and 0.00 along c). No transition at that point up to 3.0 eV higher has a mean Kane energy of 1 eV.", "Some polarisation reaches 1 per μm at 2.33 eV, and at 2.45 eV all of them do, a spread of 0.11 eV. By axis, it is first reached at 2.35 eV across c and 2.42 eV along c.", "Up to 9 eV, the mean ε₂, smoothed, has peaks of 12 at 4.0 eV and 9.6 at 5.4 eV.", "The mean index rises by 0.4337 from 656 to 486 nm, for an Abbe number of 5.0, which doesn't count, since the crystal absorbs at or near those wavelengths.", "Sunlight (AM1.5G) offers 8.7 mA/cm² above the band gap of 2.31 eV, of which a film 500 nm thick on a mirror, with no reflection at its front, absorbs 8.1. With only the radiative loss of a perfect absorber with that gap, a film's efficiency would be 15.0%.", "The order of its spins splits polarisations that the given structure makes alike, so the spread of the onsets is unsure, and the birefringence may owe something to that order.", "The remaining notes are on the crystal's structure and ground state.", "In its magnetic order, a distortion strains the crystal by up to 0.3% and shifts atoms by up to 0.02 Å, which is averaged out in the structure that is given."]}, "run_times": {"this_property": ["HSE06 single point with band energies (22 atoms, 36 k-points, bands at 9 k-points, spin-polarised): 3.0 min on 16 vCPUs (AMD EPYC).", "r²SCAN+U single point with independent-particle optics, 2 runs (22 atoms, 175 k-points, spin-polarised): 7.8 min (1 k-point for the optics, 57 empty bands) and 37 min (85 empty bands) on 16 vCPUs (AMD EPYC).", "Together these used 13 vCPU-hours."]}}